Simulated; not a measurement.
{"formula": "GaAlTeO6", "space_group": "P4_2nm", "property": "band gap under pressure", "method": {"name": "r²SCAN, from cells of slightly less and more volume with the shape and atoms relaxed, at 0 K", "program": "dft", "known_error": "In our tests of r²SCAN on nine mostly stiff crystals without moments, the gap's dE/d ln V was on average 1.0 eV from the measured one and its dE/dP 7 meV per GPa, though a soft crystal's error per GPa can be many times that."}, "notes": ["The slopes leave out spin–orbit coupling, which can change them.", "The remaining notes are on the crystal's structure and ground state.", "The gap in r²SCAN is typically 20 to 30% too narrow, by our tests."], "structure": {"cell": {"a": 4.506, "c": 8.854}, "sites": [["Ga", "2a", 0, 0, 0], ["Al", "2a", 0, 0, 0.3303], ["Te", "2a", 0, 0, 0.6654], ["O", "4c", 0.1907, 0.1907, 0.4973], ["O", "4c", 0.1965, 0.1965, 0.1697], ["O", "4c", 0.1988, 0.1988, 0.8283]], "relaxed_in": "r²SCAN", "starting_structure": "a calculated one from the Alexandria database"}, "values": {"gap_slope_with_pressure_meV_per_GPa": 46.5, "gap_slope_with_log_volume_eV": -10.2, "least_direct_gap_slope_with_log_volume_eV": -10.2, "hydrostatic_bulk_modulus_GPa": 219}, "ground_state": {"method": "r²SCAN", "program": "dft", "energy_above_hull_meV_per_atom": 3, "band_gap_eV": 2.53, "band_gap_with_spin_orbit_eV": 2.54, "magnetic_order": "none"}, "notes_on_the_results": {"notes": ["With 2% less and more volume (steps of 0.02 in ln V), and the shape and atoms relaxed, the pressure changes by +4.59 and −4.16 GPa, which is a bulk modulus of 219 GPa. Each 1% of volume changes a by 0.39% and c by 0.22%.", "The r²SCAN gap changes by +207 meV when squeezed and by −200 meV when stretched, so dE/d ln V is −10.16 eV and dE/dP is 46.5 meV per GPa.", "The gap stays direct, so the least direct gap has nearly the same slope."]}, "run_times": {"this_property": ["r²SCAN relaxation in a fixed cell, 5 runs (18 atoms, 192 k-points): from 10 s (1 step) to 20 s (4 steps) on 16 vCPUs (AMD EPYC), summing to 75 s.", "r²SCAN single point with band energies, 3 runs (18 atoms, 75 k-points, bands at 30 k-points): 15 s each on 4 vCPUs (AMD EPYC), summing to 45 s.", "Together these used 23 vCPU-minutes."]}}